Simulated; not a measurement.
{"formula": "Au3Sb2", "space_group": "C2/c", "property": "Mössbauer parameters", "of": {"nucleus": "121Sb"}, "method": {"name": "r²SCAN", "program": "dft", "known_error": "In our tests its isomer shifts missed 16 measured ones by 0.5 mm/s on average, and its quadrupole couplings missed 83 measured ones of various elements, three of them Sb's, by 10% in the median."}, "notes": ["The parameters are for atoms at rest. Velocities are for the γ ray of 37.13 keV. The coupling is eQVzz, for the ground level's tabulated quadrupole moment Q of −543 mb (Stone, IAEA, INDC(NDS)-0833, 2021).", "The isomer shift is against InSb, from the density at the nucleus by a straight line that is fitted to the measured shifts of 16 sites. In our tests that line put InSb itself at +0.47 mm/s, and not at zero. How well it ranks similar crystals hasn't been tested.", "Spin–orbit coupling is left out, which can move the gradients at and beside Au and Sb. In our tests it moved some heavy elements' by next to nothing, and Bi's in Bi₂Se₃ by over half.", "Where the asymmetry is near 1, the signs and Vzz's axis say little."], "structure": {"cell": {"a": 12.074, "b": 6.629, "c": 8.021, "beta": 131.62}, "sites": [["Au", "4e", 0, 0.0577, 0.25], ["Au", "8f", 0.1282, 0.299, 0.7739], ["Sb", "8f", 0.1286, 0.3094, 0.1612]], "relaxed_in": "r²SCAN", "starting_structure": "a calculated one from the Alexandria database"}, "values": {"sites": {"Sb": {"isomer_shift_mm_per_s": -1.59, "quadrupole_coupling_mm_per_s": 3.88, "Vzz_1e21_V_per_m2": 8.84, "asymmetry": 0.98}}}, "ground_state": {"method": "r²SCAN", "program": "dft", "energy_above_hull_meV_per_atom": 46, "magnetic_order": "none"}, "notes_on_the_results": {"notes": ["At Sb the asymmetry is so near 1 that the quadrupole coupling and Vzz have no sign.", "By Löwdin's projections, Sb's valence shell holds 1.83 s and 3.45 p electrons, of which the p orbital along the axis of Vzz holds 1.06 electrons, and the two across it 1.19 each on average. These counts move charge from anions to cations, so they compare only between sites with like neighbours, and to about 0.03 electron. In our tests an imbalance of under 0.2 electron followed the gradient poorly. In a few test crystals an s electron was worth about −19 mm/s of shift, and a p electron +1."]}, "run_times": {"this_property": ["r²SCAN single point with electric field gradients, 2 runs (10 atoms): 20 s (768 k-points) and 57 s (1,764 k-points) on 16 vCPUs (Intel Xeon).", "r²SCAN single point (10 atoms, 360 k-points): 19 s on 16 vCPUs (Intel Xeon).", "Together these used 26 vCPU-minutes."]}}